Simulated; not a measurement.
{"formula": "RbPbMnCl5", "space_group": "C2/c", "property": "magnetic ground state among collinear orders", "method": {"name": "r²SCAN+U+rVV10 (U = 1.7 eV on Mn)", "program": "dft", "known_error": "On oxides and halides with a U in our tests, it told rightly whether a magnet has a net moment or is an antiferromagnet in 158 of 184, missed measured ordered moments by 0.3 μB on average, and gave an order to 10 of 11 that really have none. Its competing phases and elements may have used any of our builds. Put on one zero, their energies agreed within 0.13 meV per atom in nine of ten, but about one magnetic run in fifty ended in another state."}, "notes": ["The moments are spins alone, and a site's is that within a sphere whose radius is about 0.4 of its atom's shortest bond.", "The values with spin–orbit coupling rest on a further run, with no atom moved and the spins started along c. All the others leave it out.", "In our tests on five chlorides and bromides, the gap in r²SCAN with a U was up to 1.5 eV too narrow.", "With spin–orbit coupling a gap in r²SCAN+U+rVV10 is usually too narrow, so it needn't be nearer the real one than the gap without."], "caution": "Some of these results are doubtful; see the notes after them.", "structure": {"cell": {"a": 9.021, "b": 12.526, "c": 9.805, "beta": 112.68}, "sites": [["Rb", "4e", 0, 0.3559, 0.25], ["Pb", "4a", 0, 0, 0], ["Mn", "4e", 0, 0.6846, 0.25], ["Cl", "4e", 0, 0.1038, 0.25], ["Cl", "8f", 0.125, 0.2085, 0.6263], ["Cl", "8f", 0.1712, 0.4276, 0.9443]], "relaxed_in": "r²SCAN+U+rVV10 (U = 1.7 eV on Mn)", "starting_structure": "a calculated one from the Alexandria database"}, "values": {"magnetic_order": "antiferromagnetic", "kind_of_order_is_decided_in_this_method": true, "net_moment_μB_per_formula_unit": 0.0, "site_moments_μB": {"Mn": [4.34, -4.34]}, "with_spin_orbit": {"sizes_of_spin_moments_μB": {"Mn": 4.34}}, "without_it_on_the_same_k_points": {"sizes_of_spin_moments_μB": {"Mn": 4.34}}, "list_of_orders": [{"order": "spins opposed in half of the Mn–Mn pairs at 5.48 Å and none at 6.74 Å", "energy_meV_per_magnetic_atom": -0.8}, {"order": "the ground state's order (spins opposed in all of the Mn–Mn pairs at 5.48 Å and all at 6.74 Å)", "energy_meV_per_magnetic_atom": -0.8}, {"order": "spins opposed in none of the Mn–Mn pairs at 5.48 Å and all at 6.74 Å", "energy_meV_per_magnetic_atom": -0.8}, {"order": "spins opposed in half of the Mn–Mn pairs at 5.48 Å and half at 6.74 Å", "energy_meV_per_magnetic_atom": -0.6}, {"order": "parallel spins", "energy_meV_per_magnetic_atom": 0}]}, "ground_state": {"method": "r²SCAN+U+rVV10", "program": "dft", "energy_above_hull_meV_per_atom": 86}, "notes_on_the_results": {"notes": ["By their coarse meshes of k-points, the list's energies can be several meV off.", "The lowest orders that were compared lie within 1 meV per magnetic atom of each other, so in this method the crystal would order only below about 10 K, if at all, unless other pairs of spins couple more strongly.", "Spins are opposed in all of the Mn–Mn pairs at 5.48 Å and in all at 6.74 Å. The spins form alternating (001) layers, 4.5 Å apart.", "This is the lowest state found from nine collinear starts. The list's distances and energies, per Mn, are from rougher runs with fewer k-points, on the structure relaxed from parallel spins. With the full k-points, and relaxed only where that promised a gain, this state lies 0.8 meV per Mn below parallel spins. Relaxing this order promised next to no gain, so its structure is the one to which the parallel start relaxed. The list leaves out further states, from −0.6 up."]}}